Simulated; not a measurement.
{"film": "Mo2N", "face": "β-Mo₂N(001)", "precursor": "Mo(PF3)6", "co_reactants": ["N2H4"], "about": "A calculated cycle of thermal atomic layer deposition (ALD), in growth on one face of the film itself, so it says nothing of nucleation on another material. Its values are calculated, and use a measurement only where they say so. The precursor and the process may never have been tried, and volatility wasn't calculated. * marks an adsorbed species, (g) a gas and (s) a solid. Formulas show which atoms are joined, and no multiple bonds.", "caveat": "In rev-vdW-DF2's tests of this slab with Cl, CO and an adatom, a finer k-mesh than the energies' moved an energy of adsorption by up to 0.03 eV (1.3%), a wider cell (where the site was the same) by 0.01 eV (0.4%), and more held layers by 0.01 eV (0.6%), where the percentages are of those energies' mean size. In rev-vdW-DF2 3.5% of the bulk crystal's phonon modes are imaginary, down to 125i cm⁻¹, so it may distort, though this slab didn't. By that functional's static energies this ending would take up more N wherever the film is stable, so a lone fragment here binds to a face that would probably be partly covered. Vibrations are taken on a rigid slab, so by the reduced mass the stretch of a bond to one of its N, other than H's, can be a quarter or more too low. The film is taken to be this form of the crystal, though it may grow in another, or be amorphous.", "series": ["Thermal ALD on β-Mo₂N(001) with N2H4, in which the metal's precursor changes", "Thermal ALD on β-Mo₂N(001) from Mo(PF3)6, in which the co-reactant changes", "Thermal ALD from Mo(PF3)6 and N2H4, in which the film or its face changes"], "conditions": "Mo(PF3)6 at 10 Pa for 2 s, then N2H4 at 100 Pa for 10 s, each followed by 5 s in vacuum.", "method": {"slab": "The slab was cut from the crystal at rev-vdW-DF2's lattice (a = 4.244, c = 7.987 Å), and is 10.3 Å thick, with its lowest 67% of atoms held and Mo and N outermost. In rev-vdW-DF2 it had the lowest surface energy of 12 endings with the film's own formula, of 8 low-index faces that aren't polar, each in its smallest cell.", "dft": "Plane-wave PAW DFT in our DFT code. Each adsorbed fragment and each step was calculated alone on a slab about 11 to 14 Å wide. Learned potentials proposed poses and paths, and rev-vdW-DF2 gave the structures and the adsorbates' harmonic vibrations. r²SCAN+rVV10, optB88-vdW and RPBE are single points on those. optB88-vdW is close kin to rev-vdW-DF2, so their agreement shows little. RPBE has no dispersion, and can leave a molecule unbound on those structures, which acts as a false barrier to its landing, so its kinetics means little for bulky precursors.", "network": "The steps were listed by rule: the loss of each ligand, the scissions of small fragments, chosen transfers of H and of ligands, and the ways to volatile products. A step outside that list may be faster. A metal complex or silane that any of our cycles doses is taken only in the pose in which it lands, even where a step makes it on the face. Some have a form that is lower by 0.2 to about 2 eV, so such a step can be far too slow. On a nitride the metal can also take one NH3, or a fragment of it, which may have fewer H as ligands leave. It keeps that while its other ligands leave in one assumed order. The metal and its N then join a nitride as at a kink, bare or with one adsorbed O, or in the further run with one halogen, and nitrides can grow in every run. No N bridges two adsorbed metal atoms, and the slab's own N can be bonded to, but leaves only by way of the solid. An amine or a hydrazine gives the metal N only by breaking on the face. For crowding, species with only N, H and the metal count as a co-reactant's, whichever reactant brought their N.", "rates": "Harmonic transition-state theory, on the adsorbates' own modes less a saddle's lowest, with those under 50 cm⁻¹ raised to that, and ideal gases with their full entropy. There's no tunnelling, and equivalent paths count once. Diffusion and a molecule's landing in its adsorbed state are assumed to have no barrier. An atom joins or leaves a solid, with no barrier, as a bare adatom. On a flat face a lone one usually lies well above the solid, so the last ligand may leave more easily at a real step or island. A metal atom can also do so with one of the face's O, as at a kink, and in a further run with one halogen. Either can give etching, which may or may not be real. Where DFT's layers of a compound film's own elements, or of Al or Zn, gather into islands, atoms also pass straight between those and the solids, which can speed etching as well as growth, though a step's values are a lone adatom's. Other atoms first have to leave theirs.", "simulation": "Our own mean-field rate equations, with 15 sites a nm² and nothing fitted to measurements, ran from the clean face for up to 100 cycles. Residues can go on building up for thousands, so even a growth that isn't marked as still changing may later fall, or stop. By-products never return, one with a metal, Si or B but no C or H leaves no faster than its vapour pressure in that functional allows (where it isn't also a reactant, and the calculated solids and 100 Pa of O2 can make it up; RPBE's is often many powers of ten above the others', and can give false etching), and the face keeps its structure. In a cycle, residues stay on top and block the face, and a solid that their chemical potentials favour is only noted. The precursor was also run by itself, on the steps that all its cycles on this face share, and once more with its metal's carbides, nitrides, oxides and phosphides free to grow and one atomic layer of the film within reach. Any carbon of its own can also become graphite, with no barrier, in a third such run, and in no other. In those three its own O, and its N except on a nitride, are crowded as its other fragments are. No other solid has a surface of its own, so the model can miss the growth of an oxide that ends a real window. The cycles ended sooner only where they repeated exactly, or were very slow to integrate. Any others are marked as still changing if their deposit varied by over 5% plus 0.005 atoms a nm² in the last 30, unless they swing. A swing's mean can depend on the time steps. The metal and each calculated compound of the film's two elements can grow, with no barrier to nucleation or to mixing, though a bare metal atom reaches a compound only through its pure solid, and one atomic layer of the earlier film can react in each cycle, or in the whole of a reactant's run by itself. Many windows rest on that depth. Bare foreign adatoms that are under 1e-20 a site name no solid, unless the face also holds islands of them, or bare carbon chains.", "crowding": "A fragment's binding weakens as in DFT's layers of it, or of one with the same two or more atoms other than H, and steeply beyond the densest, which a small cell can make too sharp for a large ligand. Any other, and NH3, is raised by the layer's spreading pressure times its van der Waals footprint, and if it's volatile by at most its binding. Any attraction in DFT's layers is left out, unless single atoms gather into islands. A gas with a calculated vapour pressure counts as volatile above 1e-4 Pa, a sharp switch that can itself start or stop the growth. Only this cycle's own layers lend their curves, so another cycle on this face may crowd the same fragment differently. A molecule that may lie on top of the layer takes almost no room, so one that evaporates slowly can pile up past a layer. A metal complex's saddle is raised as its reactants are, and any other by the mean of its two sides. There are no hydrogen bonds between unlike species, so NH3 and H2O are hindered too much. In 5678 of our rev-vdW-DF2 calculations of a fragment or a saddle in a layer of another, made after this rule was chosen, the mean rise was 0.52 eV, and 0.80 eV by this rule, whose mean error was 0.50 eV (77% of the rises' mean size). 40% of those layers were of O, CO, Cl or F, and 75% on pure metals. A full layer can jam, since a step's products need their whole size in it, which can give a false lack of growth. Growth can be very sensitive to those sizes: making one residue 7% smaller cut one cycle's a hundredfold, and giving fragments that differ only in H their own sizes, in place of one, moved some onsets by over 200 K, in several functionals alike. The model also assumes that H crowds only H, that bare metal atoms crowd only each other, that a co-reactant's own O, N, halogen, Si, B, Al or Zn species crowd only each other (but for O beside a halide or oxide precursor), and that all the rest crowd each other. In DFT's layers those groups do crowd each other. The assumption stands in for a real layer's defects and for reactions on top of it, so the groups' amounts can add up to more than a real face holds. One further run has a single group."}, "checks_against_measurements": ["This model missed our pass mark against published processes (70% of each outcome right, and temperatures within 50 K, better than guessing their median and 75% in order). So did an earlier version, whose cases guided its changes. It ran at its own doses, on flat faces, and is fitted to no case, but wasn't built blind to any. Growth counted, self-limited or not, at any temperature that the paper tried, unless one foreign solid stayed favoured. The figures are rev-vdW-DF2's. Its new cases are too few for a pass. Of 6 processes that grew the metal, it grew it in 3, but all of those are just old cases with one more dose. In 6 that grew an oxide or a nitride, it grew no metal, but nothing else either. For 7 precursors, its temperatures of decomposition were a mean 219 K from the published ones (42% of the absolute temperature; +162 K with its sign), or 120 K (23%; +40 K) if their carbon can become graphite, against 85 K for guessing their median. Many of the published ones are only upper bounds, and one is disputed. On the old cases, which are no test of the changes, it grew the metal in 19 of the 24 that did (RPBE in 4, and rev-vdW-DF2 in 2 if every adsorbate crowds every other), and wrongly in 3 of the 11 that didn't. It was off by 78 K (16%; +58 K) in 18 lowest reported temperatures of growth, against 47 K for guessing, and by 267 K (50%; +255 K) in 8 of decomposition, or 126 K (24%; +37 K) with graphite, against 86 K. Temperatures outside 50 to 650 °C count as those ends, and without graphite 9 of the 15 precursors didn't decompose below 650 °C. Most of the processes that grew the metal burn the ligands of Ru, Rh or Ir, and none confirms the model's growth from a chloride, or of a silicide or an aluminide.", "The model also missed our pass mark on published processes for Co, Cu, Ni, Pt, W and four nitrides, with no silicide or aluminide among them. They were listed beforehand, but the model was then changed after runs on closely related cycles, and a few weren't calculated. In rev-vdW-DF2 it grew the metal in 13 of 15 that did (7 if every adsorbate crowds every other, and 4 in RPBE), though two of those were only a Cu precursor's own decomposition. The count stayed at 13 until more of nitrogen's steps were added, which made it 14, but that came after these results had been seen, so the gain is no test. It grew the metal in just 2 of 12 more that had been set aside as poorer tests. It grew a conducting nitride in 2 of 10 that did, and only from 450 °C. Of 28 that gave an oxide, another nitride or nothing, it wrongly grew the conductor in 11 (4 with that crowding), and nothing in 14. With O₂ or O₃ as the only co-reactant, all 12 processes of Co, Cu, Ni and W really gave oxides, but it gave the metal in 7. It was off by a mean 122 K (23% of the absolute temperature; +89 K with its sign) in 11 lowest reported temperatures of growth, most of all on the nitrides, against 79 K for guessing their median. In 11 temperatures of decomposition, many only bounds and none on Cu or Ni, it was off by 264 K (51%; +264 K), or 135 K (26%; +84 K) with graphite, against 66 K. Those figures count as 650 °C the 2 that didn't grow below that, and the 7 that didn't decompose (1 with graphite).", "Against the tabulated enthalpies of 26 whole reactions of 12 precursors (halides, carbonyls and RuO₄), for each molecule of precursor, the mean absolute error was 1.57 eV (47% of the mean size) in rev-vdW-DF2, 1.59 (47%) in r²SCAN+rVV10, 1.94 (57%) in optB88-vdW and 1.76 (52%) in RPBE. Every one was too far uphill in every method, so the methods' spread doesn't show this error. VASP repeated three of them in all but RPBE, and was a further 0.05 to 0.36 eV uphill (2% to 13% of the error). In rev-vdW-DF2, 93 differences between them of over 0.3 eV (5.1 on average) were 15% off, and 95% had the right sign. So rev-vdW-DF2 missed our pass mark (0.5 eV and 15%). For 3 that burn two precursors' ligands, the mean absolute error was 5.53 eV (8.9% of the mean size) in rev-vdW-DF2, 4.46 (7.1%) in r²SCAN+rVV10, 5.67 (9.1%) in optB88-vdW and 4.88 (7.8%) in RPBE. So rev-vdW-DF2 missed our pass mark (the same).", "Against 15 barriers of small molecules on Ru, Rh, Ir and NiAl, derived from measurements (three are those of functionals that match molecular beams, one of them RPBE), the mean absolute error was 0.41 eV (46% of the mean size) in rev-vdW-DF2, 0.50 (55%) in r²SCAN+rVV10, 0.35 (39%) in optB88-vdW and 0.16 (18%) in RPBE. On average rev-vdW-DF2 put the 7 from the gas 0.56 eV (77%) too low, the 5 splittings on the surface 0.29 eV (31%) too low and the 3 recombinations 0.28 eV (22%) too high. In rev-vdW-DF2, 29 differences between them of over 0.2 eV (0.87 on average) were 58% off, and 86% had the right sign. So rev-vdW-DF2 missed our pass mark (0.2 eV and 25%, with differences under 50% off and 85% right in sign). RPBE met it. Trends between faces are barely tested. No measured case had a halogen, a precursor or a large ligand, or was on Mo or a silicide.", "Against 9 binding energies of H, O and small molecules on Ru, Rh and Ir, derived from measurements, the mean absolute error was 0.33 eV (29% of the mean size) in rev-vdW-DF2, 0.49 (43%) in r²SCAN+rVV10, 0.33 (29%) in optB88-vdW and 0.29 (25%) in RPBE. In rev-vdW-DF2, all of them were too strong. RPBE's error is mostly that of NH₃ and two alkanes, which it binds too weakly or not at all. In rev-vdW-DF2, 7 differences between them of over 0.2 eV (0.61 on average) were 25% off, and 100% had the right sign. So rev-vdW-DF2 missed our pass mark (0.2 eV and 25%, with differences under 50% off and 85% right in sign). Trends between faces are barely tested. No measured case had a halogen, a precursor or a large ligand, or was on Mo or a compound."], "this_network": {"fragments": 61, "steps": {"with a saddle": 80, "with no saddle on their lowest proposed path": 7, "with an estimated top": 22, "dropped, since a fragment of theirs falls apart by itself": 3}, "layers": 9}, "how_steps_are_given": "Each functional's list is the reaction energy and the barrier (electronic, in eV), and log10 of the rate constant per second at 200, 300 and 400 °C. All are for the bare face, and count from reactants that lie apart, so crowding changes them. A rate is the constant times each reactant's coverage, and a landing's is for one site at its dose's pressure. The bonds and the prefactor are rev-vdW-DF2's, and the prefactor goes with the electronic barrier at 300 °C. The lists of fastest steps rank only scissions, chosen transfers and desorption, and not additions or most other reverse steps, which may be faster.", "cycle": {"simulation": "rev-vdW-DF2's at 400 °C", "outcome": "no growth of Mo2N", "route": "A closed route for one unit of film, which doesn't run at any useful rate. It's pieced together from the commonest steps in any of that simulation's cycles, with a preference for taking up a co-reactant and for ordinary by-products.", "net": {"reaction": "2 Mo(PF3)6(g) + 3/2 N2H4(g) → Mo2N(s) + 12 PF3(g) + 2 NH3(g)", "electronic energy, and free energy at 200, 300 and 400 °C with each gas at 1 bar, in eV": {"rev-vdW-DF2": [2.97, -6.38, -8.12, -9.83], "r²SCAN+rVV10": [5.55, -3.8, -5.54, -7.26], "optB88-vdW": [3.13, -6.21, -7.96, -9.67], "RPBE": [1.04, -8.31, -10.05, -11.77]}, "agreement": "The functionals agree on the sign at 300 °C, where they differ by up to 4.51 eV, or 57% of its mean size."}, "doses": [{"dose": "Mo(PF3)6", "sum": "2 Mo(PF3)6(g) + N* → Mo2N(s) + 12 PF3(g)", "steps": [{"step": "Mo(PF3)6(g) → Mo(PF3)6*", "times": "2", "rev-vdW-DF2": [0.0, 3.5, 3.5, 3.2], "r²SCAN+rVV10": [-0.91, 0.0, 3.5, 3.5, 3.4], "optB88-vdW": [-0.82, 0.0, 3.5, 3.5, 3.4], "RPBE": [0.47, 0.47, -6.6, -5.5, -4.7]}, {"step": "Mo(PF3)6* → Mo(PF3)5* + PF3*", "times": "2", "note": "Its top isn't a converged saddle, but is held where a learned potential's was. In DFT further bonds parted beyond its top.", "rev-vdW-DF2": [-2.42, 0.82, 3.6, 5.1, 6.1], "r²SCAN+rVV10": [-2.92, 0.64, 5.5, 6.6, 7.4], "optB88-vdW": [-2.41, 0.66, 5.3, 6.4, 7.2], "RPBE": [-0.69, 1.93, -8.2, -4.7, -2.3], "log10_prefactor": 12.3}, {"step": "Mo(PF3)5* → Mo(PF3)4* + PF3*", "times": "2", "note": "Its top isn't a converged saddle, but is held where a learned potential's was.", "rev-vdW-DF2": [-1.33, 6.1, 7.2, 8.0], "r²SCAN+rVV10": [-1.3, 0.52, 6.7, 7.7, 8.3], "optB88-vdW": [-1.18, 0.6, 5.9, 7.0, 7.8], "RPBE": [-1.31, 0.88, 2.9, 4.6, 5.7], "log10_prefactor": 12.3}, {"step": "Mo(PF3)4* → Mo(PF3)3* + PF3*", "times": "2", "rev-vdW-DF2": [-0.03, 0.08, 12.6, 12.7, 12.8], "r²SCAN+rVV10": [0.03, 0.11, 12.3, 12.4, 12.5], "optB88-vdW": [-0.02, 0.08, 12.5, 12.6, 12.7], "RPBE": [-0.22, 0.28, 10.5, 10.9, 11.3], "bonds_at_the_saddle": "Mo–P 2.81 Å", "log10_prefactor": 13.4}, {"step": "Mo(PF3)3* → Mo(PF3)2* + PF3*", "times": "2", "note": "In DFT further bonds parted beyond its top.", "rev-vdW-DF2": [-0.15, 0.32, 9.2, 9.8, 10.2], "r²SCAN+rVV10": [-0.21, 0.33, 9.2, 9.7, 10.1], "optB88-vdW": [-0.12, 0.36, 8.8, 9.4, 9.9], "RPBE": [0.61, 0.71, 5.1, 6.4, 7.3], "bonds_at_the_saddle": "Mo–P 3.85 Å", "log10_prefactor": 12.6}, {"step": "Mo(PF3)2* → Mo(PF3)* + PF3*", "times": "2", "note": "Its lowest proposed path had no saddle. Any further barrier is the height of a pose on that path over the lowest one.", "rev-vdW-DF2": [0.4, 0.78, 4.8, 6.2, 7.3], "r²SCAN+rVV10": [0.55, 0.93, 3.2, 4.9, 6.1], "optB88-vdW": [0.45, 0.78, 4.8, 6.3, 7.3], "RPBE": [0.19, 0.59, 6.8, 7.9, 8.7], "log10_prefactor": 13.1}, {"step": "Mo(PF3)* → Mo* + PF3*", "times": "2", "note": "In DFT further bonds parted beyond its top.", "rev-vdW-DF2": [0.26, 0.26, 10.3, 10.6, 10.8], "r²SCAN+rVV10": [0.39, 0.39, 9.0, 9.8, 10.4], "optB88-vdW": [0.27, 0.27, 10.1, 10.4, 10.6], "RPBE": [0.28, 0.36, 8.3, 8.9, 9.4], "bonds_at_the_saddle": "Mo–P 3.66 Å", "log10_prefactor": 12.9}, {"step": "PF3* → PF3(g)", "times": "12", "rev-vdW-DF2": [1.49, 1.49, 1.4, 4.0, 5.8], "r²SCAN+rVV10": [1.83, 1.83, -2.2, 1.0, 3.2], "optB88-vdW": [1.49, 1.49, 1.4, 4.0, 5.8], "RPBE": [0.78, 0.78, 9.0, 10.3, 11.1], "log10_prefactor": 17.1}, {"step": "Mo* → Mo(s)", "times": "2", "reaction_energy_eV": {"rev-vdW-DF2": -2.04, "r²SCAN+rVV10": -2.27, "optB88-vdW": -1.96, "RPBE": -2.14}}, {"step": "2 Mo(s) + N* → Mo2N(s)", "reaction_energy_eV": {"rev-vdW-DF2": 0.17, "r²SCAN+rVV10": 0.2, "optB88-vdW": 0.15, "RPBE": 0.36}}]}, {"dose": "N2H4", "sum": "3/2 N2H4(g) → 2 NH3(g) + N*", "steps": [{"step": "N2H4(g) → N2H4*", "times": "3/2", "rev-vdW-DF2": [-1.81, 0.0, 5.2, 5.1, 5.1], "r²SCAN+rVV10": [-1.91, 0.0, 5.2, 5.1, 5.1], "optB88-vdW": [-1.79, 0.0, 5.2, 5.1, 5.1], "RPBE": [-0.84, 0.0, 5.2, 5.1, 5.1]}, {"step": "N2H4* → 2 NH2*", "times": "3/2", "rev-vdW-DF2": [-2.21, 0.25, 11.4, 11.8, 12.1], "r²SCAN+rVV10": [-2.37, 0.31, 10.8, 11.2, 11.6], "optB88-vdW": [-2.28, 0.21, 11.9, 12.2, 12.4], "RPBE": [-2.16, 0.24, 11.6, 11.9, 12.2], "bonds_at_the_saddle": "N–N 1.76 Å", "log10_prefactor": 14.0}, {"step": "2 NH2* → NH3* + NH*", "rev-vdW-DF2": [-0.03, 0.71, 6.8, 7.9, 8.6], "r²SCAN+rVV10": [0.11, 0.73, 6.6, 7.7, 8.5], "optB88-vdW": [-0.01, 0.72, 6.6, 7.8, 8.5], "RPBE": [-0.04, 0.65, 7.3, 8.3, 9.0], "bonds_at_the_saddle": "N–H 1.39 Å, N–H 1.22 Å", "log10_prefactor": 14.1}, {"step": "NH2* + NH* → NH3* + N*", "rev-vdW-DF2": [0.19, 1.03, 3.3, 5.0, 6.2], "r²SCAN+rVV10": [0.21, 1.01, 3.5, 5.2, 6.4], "optB88-vdW": [0.2, 1.07, 2.9, 4.7, 6.0], "RPBE": [0.06, 0.94, 4.3, 5.8, 6.9], "bonds_at_the_saddle": "N–H 1.20 Å, N–H 1.45 Å", "log10_prefactor": 14.1}, {"step": "NH3* → NH3(g)", "times": "2", "rev-vdW-DF2": [1.28, 1.28, 2.6, 4.8, 6.3], "r²SCAN+rVV10": [1.35, 1.35, 1.9, 4.2, 5.7], "optB88-vdW": [1.3, 1.3, 2.5, 4.7, 6.2], "RPBE": [0.73, 0.73, 8.5, 9.7, 10.4], "log10_prefactor": 16.1}]}]}, "competing_reactions": {"fastest_steps_of_each_reactant_and_ligand": {"Mo(PF3)6*": [{"step": "Mo(PF3)6* → Mo(PF3)6(g)", "rev-vdW-DF2": [12.0, 12.8, 13.1], "r²SCAN+rVV10": [0.91, 0.91, 8.5, 10.0, 11.0], "optB88-vdW": [0.82, 0.82, 9.4, 10.7, 11.6], "RPBE": [-0.47, 0.0, 13.0, 13.1, 13.1], "log10_prefactor": 17.9}, {"step": "Mo(PF3)6* → Mo(PF3)5* + PF3*", "values": "as above"}], "N2H4*": [{"step": "N2H4* → 2 NH2*", "values": "as above"}, {"step": "N2H4* → NH2NH* + H*", "rev-vdW-DF2": [-0.65, 0.57, 9.0, 9.7, 10.2], "r²SCAN+rVV10": [-0.67, 0.61, 8.6, 9.4, 10.0], "optB88-vdW": [-0.63, 0.61, 8.6, 9.4, 10.0], "RPBE": [-0.48, 0.67, 8.0, 8.9, 9.5], "bonds_at_the_saddle": "N–H 1.45 Å", "log10_prefactor": 14.7}, {"step": "N2H4* → N2H4(g)", "rev-vdW-DF2": [1.81, 1.81, -1.1, 2.0, 4.3], "r²SCAN+rVV10": [1.91, 1.91, -2.2, 1.2, 3.5], "optB88-vdW": [1.79, 1.79, -0.9, 2.2, 4.4], "RPBE": [0.84, 0.84, 9.3, 10.6, 11.6], "log10_prefactor": 18.0}], "PF3*": [{"step": "PF3* → PF2* + F*", "note": "Its lowest proposed path had no saddle. Any further barrier is the height of a pose on that path over the lowest one. In DFT further bonds parted beyond its top.", "rev-vdW-DF2": [-1.03, 0.0, 13.0, 13.1, 13.1], "r²SCAN+rVV10": [-1.08, 0.0, 13.0, 13.1, 13.1], "optB88-vdW": [-1.06, 0.0, 13.0, 13.1, 13.1], "RPBE": [-0.96, 0.0, 13.0, 13.1, 13.1], "log10_prefactor": 13.1}, {"step": "PF3* → PF3(g)", "values": "as above"}]}, "the_precursor_alone": {"about": "One dose and purge of the precursor on the clean face at 400 °C, in rev-vdW-DF2's simulation.", "gases_given_off_less_taken_up_per_nm2": {}, "left_on_each_nm2": {"N*": 5.0, "F*": 0.065}}, "by_thermodynamics": {"about": "Each reactant's most favourable overall reaction by itself or with the film, whatever its rate, among the calculated solids and this network's gases, by rev-vdW-DF2's free energy at 300 °C.", "Mo(PF3)6": {"reaction": "Mo(PF3)6(g) → 5/18 Mo3P(s) + 1/6 MoF5(s) + 103/18 PF3(g)", "electronic energy, and free energy at 200, 300 and 400 °C with each gas at 1 bar, in eV": {"rev-vdW-DF2": [2.72, -1.5, -2.29, -3.07], "r²SCAN+rVV10": [3.95, -0.27, -1.06, -1.84], "optB88-vdW": [2.8, -1.42, -2.21, -2.99], "RPBE": [1.64, -2.57, -3.37, -4.15]}, "agreement": "The functionals agree on the sign at 300 °C, where they differ by up to 2.31 eV, or 103% of its mean size."}, "N2H4": {"reaction": "2 Mo2N(s) + N2H4(g) → 4 MoN(s) + 2 H2(g)", "electronic energy, and free energy at 200, 300 and 400 °C with each gas at 1 bar, in eV": {"rev-vdW-DF2": [-2.5, -3.19, -3.23, -3.28], "r²SCAN+rVV10": [-2.53, -3.21, -3.26, -3.31], "optB88-vdW": [-2.67, -3.35, -3.4, -3.44], "RPBE": [-1.3, -1.98, -2.02, -2.07]}, "agreement": "The functionals agree on the sign at 300 °C, where they differ by up to 1.38 eV, or 46% of its mean size."}}, "decomposition_in_the_gas": {"method": "Single points in Gaussian bases in our DFT code, on PBE0-D3(BJ) structures, for the single steps that a search with the learned potential OrbMol-v2 found likeliest. Saddles have transition-state theory's rates, and bonds that break without one a ceiling, from rejoining at every collision. The rates are for 10 Pa of the vapour in 100 Pa of N2, and are forward ones alone, so less is lost where the products rejoin. Surfaces, chains and routes of several steps aren't counted, and can be far faster. Against 5 measured rates of silanes' and aluminium alkyls' eliminations at high pressure, the rates were off by a mean factor of 18.1 in ωB97M-V, 19.8 in PBE0-D3(BJ) and 86.0 in r²SCAN-D4. As free-energy barriers, in ωB97M-V, 8 differences between them of over 0.2 eV (0.68 on average) were 29% off, and 100% had the right sign. So ωB97M-V missed our pass mark (tenfold, with differences under 50% off and 85% right in sign). No transition metal's rate was checked, nor the slowing at low pressure. These rates aren't in the simulation.", "Mo(PF3)6": {"fastest_at_400_°C": "Mo(PF3)6 → Mo(PF3)5 + PF3", "log10 of a ceiling on the calculated channels' forward rate per second at 200, 300 and 400 °C": {"ωB97M-V": [0.9, 4.5, 6.5], "PBE0-D3(BJ)": [0.1, 3.7, 6.2], "r²SCAN-D4": [0.7, 4.3, 6.5], "ωB97M(2)": [-0.1, 3.6, 6.1]}}, "N2H4": {"fastest_at_400_°C": "N2H4 → 2 NH2", "doubts": ["The total lacks N2H4 → NHNH + H2, which has no rate but may be faster."], "log10 of a ceiling on the calculated channels' forward rate per second at 200, 300 and 400 °C": {"ωB97M-V": [-16.7, -11.6, -8.0], "PBE0-D3(BJ)": [-16.1, -11.1, -7.6], "r²SCAN-D4": [-13.5, -9.0, -5.9], "ωB97M(2)": [-16.8, -11.7, -8.1], "CCSD(T)": [-15.6, -10.7, -7.3]}}}}, "simulated_growth": {"about": "Simulated every 25 °C. Growth is the metal's atoms a nm² in the last cycle, and counts from 0.15. It's unlimited, as in chemical vapour deposition, if it's over 30 or if a dose of the precursor by itself still deposits over a quarter as much after 200 to 1,900 s of it, on the shared steps, which lack any traps or routes that this cycle's add. That deposit may then still be changing, by tenfold or more. What one reactant deposits otherwise is named at about that share, and etching is a net loss of the metal. Such rates assume an endless supply of gas. Self-limited growth needn't be saturated, since the cycle may clear the residues that stop a reactant by itself. A window is where growth is self-limited, the metal's share of the deposit is within 9 at.% of the film's, the precursor doesn't go on depositing with its residues, and no foreign solid is named. One is named only if it's favoured at the end of every dose (in unlimited growth, of the precursor's), among the elements and the incomplete set of compounds, nearly all binary, that were calculated. The face also has to hold over one atom a nm² of each of its foreign elements, even if only in whole ligands, so a solid may be favoured within a window too. Of several, the one that gains most for each of its atoms is named, though another may be more stable. All four functionals put every checked deposition from a halide, a carbonyl or RuO4 too far uphill, by about half of its enthalpy's mean size, so a lack of growth, or etching, may be false even where they agree.", "doubt": "On a nitride the model has only some of the states through which a real cycle may run, and the metal has to lose its halogens and organic ligands before it joins the film. That can decide the outcome, so a lack of growth may be false. Near or below the simulated amounts of N*, DFT's layers rebuild the face or react, so their saturation is unsure, and a real face may go on reacting.", "rev-vdW-DF2": {"outcomes": {"50 to 650 °C": "no growth of Mo2N"}, "°C": [100, 150, 200, 250, 300, 350, 400], "Mo in a cycle": [0, 0, 0, 0, 0, 0, 0], "N in a cycle": [0, 0, 0, 0, 0, 0, 0], "Mo from the precursor alone": [0, 0, 0, 0, 0, 0, 0], "at_400_°C_where_the_cycles_give_no_growth": {"left_on_each_nm2": {"N*": 11, "F*": 0.96, "P*": 0.48}}}, "r²SCAN+rVV10": {"outcomes": {"50 to 650 °C": "no growth of Mo2N"}, "°C": [100, 150, 200, 250, 300, 350, 400], "Mo in a cycle": [0, 0, 0, 0, 0, 0, 0], "N in a cycle": [0, 0, 0, 0, 0, 0, 0], "Mo from the precursor alone": [0, 0, 0, 0, 0, 0, 0], "at_400_°C_where_the_cycles_give_no_growth": {"left_on_each_nm2": {"N*": 11, "F*": 3.0, "P*": 1.3}, "most_limiting_step": "The face is still slowly filling with P, of which the doses remove less than they bring."}}, "optB88-vdW": {"outcomes": {"50 to 650 °C": "no growth of Mo2N"}, "°C": [100, 150, 200, 250, 300, 350, 400], "Mo in a cycle": [0, 0, 0, 0, 0, 0, 0], "N in a cycle": [0, 0, 0, 0, 0, 0, 0], "Mo from the precursor alone": [0, 0, 0, 0, 0, 0, 0], "at_400_°C_where_the_cycles_give_no_growth": {"left_on_each_nm2": {"N*": 11, "F*": 2.7, "P*": 1.2}, "most_limiting_step": "The face is still slowly filling with P, of which the doses remove less than they bring."}}, "RPBE": {"outcomes": {"50 to 525 °C": "no growth of Mo2N", "550 to 575 °C": "no growth of Mo2N; a dose converts or removes nearly all of the main solid within reach, so the amounts may depend on that assumed depth", "600 °C": "no growth of Mo2N", "625 to 650 °C": "no growth of Mo2N; a dose converts or removes nearly all of the main solid within reach, so the amounts may depend on that assumed depth"}, "°C": [100, 150, 200, 250, 300, 350, 400], "Mo in a cycle": [0, 0, 0, 0, 0, 0, 0], "N in a cycle": [0, 0, 0, 0, 0, 0, 0], "Mo from the precursor alone": [0, 0, 0, 0, 0, 0, 0], "at_400_°C_where_the_cycles_give_no_growth": {"left_on_each_nm2": {"N*": 11}, "most_limiting_step": "None was confirmed. Making NH2* + NH* → NH3* + N* ten times faster both ways raises the growth a few cycles later from -4.5e-07 to 1.9e-06, the most of 20 tried that pile up no residue, but that gain fades. Over the last 20 of 200 more cycles the mean growth is 2.4e-07 with that haste, and -2.4e-07 without. No other step was followed so long."}}, "rev-vdW-DF2, if every adsorbate crowds every other": {"50 to 650 °C": "no growth of Mo2N"}}, "one_simulated_cycle": {"about": "Cycle 100 of rev-vdW-DF2's simulation at 400 °C, on each nm². Only the largest amounts are given.", "doses": [{"dose": "Mo(PF3)6", "gases_given_off_less_taken_up": {"N2(g)": 0.014}, "left_after_its_purge": {"N*": 11, "F*": 0.97, "P*": 0.48}, "change_in_solids": {}}, {"dose": "N2H4", "gases_given_off_less_taken_up": {"H2(g)": 87, "N2H4(g)": -44, "N2(g)": 44, "NH3(g)": 0.039, "HF(g)": 0.0061}, "left_after_its_purge": {"N*": 11, "F*": 0.96, "P*": 0.48}, "change_in_solids": {}}]}, "simulated_window_up_to_400_°C": {"rev-vdW-DF2": "none", "r²SCAN+rVV10": "none", "optB88-vdW": "none", "RPBE": "none", "agreement": "No functional has one.", "rev-vdW-DF2, if every adsorbate crowds every other": "none"}}